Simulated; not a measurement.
{"formula": "Li3Pa3VSe8", "space_group": "R-3m", "property": "plasma frequency and Fermi velocity", "method": {"name": "r²SCAN", "program": "The DFT code and BoltzTraP2 26.3.1", "known_error": "In our tests on 28 metals, its plasma frequencies missed the measured ones by 13% in the median and were mostly too high, most of all in the magnets Fe and FeSn, at 1.7 and 2.6 times the measured."}, "notes": ["BoltzTraP2 interpolated the bands from 189 irreducible k-points. The sums over the Fermi surface are at 300 K, without spin–orbit coupling. The plasma frequency is Drude's, unscreened. All electrons are taken to have one mean free path λ, which isn't calculated. Correlations that make electrons heavier are left out.", "In reality an actinide's 5f bands are much changed by spin–orbit coupling and by correlation, which are left out, so these figures are only a rough guide wherever those bands reach the Fermi level.", "These are the figures of the magnetic order that is given, and can change much with that order.", "The remaining notes are on the crystal's structure and ground state.", "Few compounds of Pa have been made, so a missing competing phase is likelier than usual.", "A partly filled 5f shell has several states in r²SCAN, and a calculation can end in one that is up to 0.1 eV per atom above the lowest, with another gap and another ranking of the magnetic orders.", "r²SCAN puts the filled 5f levels of protactinium too high and the empty ones too low, which can close a gap, and then makes its magnetic order unreliable.", "Without a U, r²SCAN can turn an insulating sulfide or selenide with moments into a metal, as r²SCAN did GaV₄S₈ in our tests, though most such metals had no gap in HSE06 either.", "r²SCAN can give a metal moments that are too large, or that the real one lacks, and can choose the wrong order."], "caution": "The crystal's structure or ground state is in some doubt; see the notes after the results.", "structure": {"cell": {"a": 8.02, "c": 19.72}, "sites": [["Li", "9d", 0.5, 0, 0.5], ["Pa", "9e", 0.5, 0, 0], ["V", "3a", 0, 0, 0], ["Se", "6c", 0, 0, 0.2458], ["Se", "18h", 0.1572, 0.8428, 0.0812]], "relaxed_in": "r²SCAN", "starting_structure": "a calculated one from the Alexandria database"}, "values": {"plasma_frequency_eV": 1.03, "rms_fermi_velocity_1e5_m_per_s": 1.43, "resistivity_times_mean_free_path_1e-16_ohm_m2": 71.1, "lowest_plasma_frequency_eV": 0.77, "highest_plasma_frequency_eV": 1.14, "resistivity_times_mean_free_path_along_best_axis_1e-16_ohm_m2": 59.0, "resistivity_times_mean_free_path_along_worst_axis_1e-16_ohm_m2": 121, "spin_polarisation_of_current_percent": 100}, "ground_state": {"method": "r²SCAN", "program": "dft", "energy_above_hull_meV_per_atom": 38, "magnetic_order": "ferromagnetic", "kind_of_order_is_decided_in_this_method": false}, "notes_on_the_results": {"notes": ["The plasma frequency is 1.14 eV in the ab plane and 0.77 along c, with a root mean square of 1.03.", "The resistivity times λ is 59.0 × 10⁻¹⁶ Ω m² in the ab plane and 121 along c, with a harmonic mean of 71.1.", "The mean plasma frequency is 1.03 eV for the majority spin and 0.00 eV for the minority spin, which add in squares. In these sums the two spins have 0.48 and 0.00 states per eV and atom. With one relaxation time, the current's spin polarisation is 100%, in favour of the majority spin.", "The remaining notes are on the crystal's structure and ground state.", "The ground state's moments on protactinium are the spins alone, without the orbital moments that spin–orbit coupling brings. The real moments on protactinium, and their order, may be quite different, or they may vanish.", "The magnetic order is undecided, since the lowest states are too close to rank with confidence.", "Spin–orbit coupling takes the ground state's density of states at the Fermi level from 0.49 to 0.68 per eV per atom. So large a change may come from a sharp peak, and is then unreliable."]}, "run_times": {"this_property": ["r²SCAN single point with band energies, 5 runs (15 atoms, 400 k-points, spin-polarised): from 34 s (bands at 32 k-points) to 3.7 min (bands at 320 k-points) on 16 vCPUs (Intel Xeon), summing to 9.7 min.", "BoltzTraP2, band interpolation and Boltzmann transport, 3 runs (15 atoms, 9 bands): from 2 s (65 irreducible k-points) to 3 s (189 irreducible k-points) on 4 vCPUs (AMD EPYC), summing to 8 s.", "Together these used 2.6 vCPU-hours."]}}